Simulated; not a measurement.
{"formula": "C14H8Mn2MoN12", "space_group": "P-1", "property": "altermagnetism and spin splitting", "method": {"name": "r²SCAN+rVV10", "program": "dft", "known_error": "Its classing of a given order agreed with a second analysis for all 137 antiferromagnets in our tests, so it is as sure as the calculated order and structure."}, "notes": ["These values belong to the calculated collinear order, which may well not be the real one, and another order would have others.", "The remaining notes are on the crystal's structure and ground state.", "Without a U, the gap in r²SCAN+rVV10 of a compound with moments on an open d shell can be several times too narrow.", "r²SCAN+rVV10 can choose the wrong magnetic order, or give one to a crystal that really has none."], "caution": "The crystal's structure or ground state is in some doubt; see the notes after the results.", "structure": {"cell": {"a": 9.714, "b": 9.786, "c": 10.755, "alpha": 95.07, "beta": 104.51, "gamma": 102.31}, "sites": [["Mn", "2i", 0.1151, 0.2334, 0.4726], ["Mn", "2i", 0.3467, 0.7161, 0.1972], ["Mo", "2i", 0.426, 0.7348, 0.7127], ["C", "2i", 0.0124, 0.6205, 0.1955], ["C", "2i", 0.0314, 0.6821, 0.0109], ["C", "2i", 0.0591, 0.97, 0.2492], ["C", "2i", 0.0707, 0.9338, 0.3707], ["C", "2i", 0.127, 0.3986, 0.8819], ["C", "2i", 0.1604, 0.1203, 0.7321], ["C", "2i", 0.2095, 0.772, 0.6761], ["C", "2i", 0.2742, 0.5368, 0.633], ["C", "2i", 0.3569, 0.7321, 0.5064], ["C", "2i", 0.3766, 0.1667, 0.137], ["C", "2i", 0.3995, 0.2502, 0.3738], ["C", "2i", 0.3728, 0.7272, 0.8951], ["C", "2i", 0.4691, 0.9608, 0.7235], ["C", "2i", 0.4789, 0.4373, 0.2321], ["N", "2i", 0.068, 0.1228, 0.6188], ["N", "2i", 0.0873, 0.0645, 0.8131], ["N", "2i", 0.1123, 0.3591, 0.9979], ["N", "2i", 0.0886, 0.7808, 0.6478], ["N", "2i", 0.1107, 0.6707, 0.1275], ["N", "2i", 0.1877, 0.4324, 0.5824], ["N", "2i", 0.2663, 0.1096, 0.0619], ["N", "2i", 0.298, 0.2389, 0.4144], ["N", "2i", 0.3228, 0.7247, 0.394], ["N", "2i", 0.3531, 0.7264, -0.0027], ["N", "2i", 0.4258, 0.5308, 0.2061], ["N", "2i", 0.4964, 0.9162, 0.2616], ["H", "2i", 0.0486, 0.6027, 0.2946], ["H", "2i", 0.0743, 0.7174, 0.9329], ["H", "2i", 0.1406, 0.0146, 0.2026], ["H", "2i", 0.1383, 0.0601, 0.9086], ["H", "2i", 0.1679, 0.939, 0.4478], ["H", "2i", 0.196, 0.3595, 0.0758], ["H", "2i", 0.2326, 0.4368, 0.8661], ["H", "2i", 0.2783, 0.1551, 0.7569]], "relaxed_in": "r²SCAN+rVV10", "starting_structure": "a measured one from the Crystallography Open Database"}, "values": {"is_altermagnet": false, "largest_spin_moment_within_a_sphere_μB": 4.08}, "ground_state": {"method": "r²SCAN+rVV10", "program": "dft", "energy_above_hull_meV_per_atom": 297, "magnetic_order": "antiferromagnetic"}, "notes_on_the_results": {"notes": ["In the calculated order, spins are opposed in all of the Mn1–Mn1 pairs at 4.79 Å and in all of the Mn1–Mn2 pairs at 5.43 Å. An element's sites are numbered as they come in the structure. The real crystal's pattern can be another.", "It isn't an altermagnet, since an inversion takes one spin's atoms to the other's, which makes the two spins' bands the same at every k-point. None of the orders that were searched is one.", "The remaining notes are on the crystal's structure and ground state.", "The crystal's relaxation moved far from the starting structure."]}}